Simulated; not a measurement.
{"formula": "BaSr3S4", "space_group": "P4/mmm", "property": "effective masses", "method": {"name": "r²SCAN+rVV10 without spin–orbit coupling or phonons, as the bare bands' conductivity masses, averaged over each edge's carriers at 300 K", "program": "The DFT code and BoltzTraP2 26.3.1", "known_error": "In our tests against HSE06 with spin–orbit coupling, r²SCAN's mean masses were 8% off for the electrons of 12 semiconductors and 13% off for the holes of nine, which were mostly too light."}, "notes": ["A carrier's mass is the harmonic mean over directions.", "The distance to the next band is the least at one k-point, among the states within 0.1 eV of the edge.", "Spin–orbit coupling splits a degenerate valence top, and can make the holes' density-of-states mass lighter.", "The remaining notes are on the crystal's structure and ground state.", "The gap in r²SCAN+rVV10 is typically 20 to 30% too narrow, by our tests."], "caution": "The crystal's structure or ground state is in some doubt; see the notes after the results.", "structure": {"cell": {"a": 4.333, "c": 12.228}, "sites": [["Ba", "1a", 0, 0, 0], ["Sr", "1b", 0, 0, 0.5], ["Sr", "2h", 0.5, 0.5, 0.2544], ["S", "1c", 0.5, 0.5, 0], ["S", "1d", 0.5, 0.5, 0.5], ["S", "2g", 0, 0, 0.2568]], "relaxed_in": "r²SCAN+rVV10", "starting_structure": "a calculated one from the Open Quantum Materials Database"}, "values": {"electron_mass_mₑ": 0.45, "electron_masses_by_direction_mₑ": {"in the ab plane": 0.35, "along c": 1.1}, "electron_density_of_states_mass_mₑ": 0.66, "effective_density_of_conduction_states_at_300_K_per_cm3": 1.3e+19, "conduction_bottom_at": "Γ", "distance_to_the_next_conduction_band_eV": 0.0, "hole_mass_mₑ": 0.84, "hole_masses_by_direction_mₑ": {"in the ab plane": 0.63, "along c": 2.3}, "hole_density_of_states_mass_mₑ": 2.2, "effective_density_of_valence_states_at_300_K_per_cm3": 7.9e+19, "valence_top_at": "Γ", "distance_to_the_next_valence_band_eV": 0.0}, "ground_state": {"method": "r²SCAN+rVV10", "program": "dft", "energy_above_hull_meV_per_atom": 23, "magnetic_order": "none"}, "notes_on_the_results": {"notes": ["Two bands meet at the valence top, to within 5 meV.", "The remaining notes are on the crystal's structure and ground state.", "Another structure of this formula, one from Alexandria in space group Cmmm, lies 7 meV per atom below the crystal."]}, "run_times": {"this_property": ["r²SCAN+rVV10 single point with band energies, 2 runs (8 atoms, 36 k-points): 6 s (bands at 1 k-point) and 12 s (bands at 40 k-points) on 4 vCPUs (AMD EPYC).", "r²SCAN+rVV10 single point with band energies, 5 runs (8 atoms, 36 k-points): from 9 s (bands at 247 k-points) to 14 s (bands at 320 k-points) on 16 vCPUs (AMD EPYC), summing to 54 s.", "BoltzTraP2, band interpolation and Boltzmann transport (8 atoms, 11 bands, 663 irreducible k-points): 20 s on 4 vCPUs (AMD EPYC).", "Together these used 17 vCPU-minutes."]}}